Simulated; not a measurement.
{"formula": "Cu3V4O12", "space_group": "Im-3", "property": "relaxed structure and formation energy", "method": {"name": "r²SCAN+U (U = 3 eV on Cu and 1 eV on V)", "program": "dft", "known_error": "On oxides, oxysalts and halides of mono- and divalent Cu in our tests, each left out of the fit of its elements' energies, it missed measured formation enthalpies by 0.02 eV per atom on average. Its competing phases and elements may have used any of our builds. Put on one zero, their energies agreed within 0.13 meV per atom in nine of ten, but about one magnetic run in fifty ended in another state."}, "notes": ["A learned potential took the relaxation's first steps, and DFT finished it. No distortion of lower symmetry was looked for, except any that an order of spins or orbitals brings, so the crystal may be unstable against one.", "The hull is built from a list of measured and predicted phases of these elements, in the same method. Most of those were relaxed by a learned potential and then loosely by DFT, which in a few left the potential's cell as it was.", "The energies of the metals with a U, and of O₂, F₂ and Cl₂, each have a shift that is fitted to measured formation enthalpies.", "The states at the Fermi level are averaged over about 0.1 eV.", "The formation energy is relative to Cu's fitted energy, V's fitted energy and O₂'s fitted energy.", "Our list of phases has no other structure of this formula, so none was compared.", "The relaxed crystal is itself among the listed phases, one from the Materials Project.", "r²SCAN+U can choose the wrong magnetic order, or give one to a crystal that really has none."], "caution": "Some of these results are doubtful; see the notes after them.", "structure": {"cell": {"a": 7.189}, "sites": [["Cu", "6b", 0, 0.5, 0.5], ["V", "8c", 0.25, 0.25, 0.25], ["O", "24g", 0, 0.189, 0.3046]], "relaxed_in": "r²SCAN+U (U = 3 eV on Cu and 1 eV on V)", "before_relaxation": {"source": "a calculated one from the Materials Project", "space_group": "Im-3", "cell": {"a": 7.285}, "sites": [["Cu", "6b", 0, 0.5, 0.5], ["V", "8c", 0.25, 0.25, 0.25], ["O", "24g", 0, 0.1862, 0.3068]]}}, "values": {"formation_energy_eV_per_atom": -1.836, "energy_above_hull_meV_per_atom": 67, "band_gap_eV": 0.0, "states_at_fermi_level_per_eV_per_atom": 0.21, "unenhanced_sommerfeld_coefficient_mJ_per_K2_per_mol_of_atoms": 0.49, "density_g_per_cm3": 5.24, "volume_Å3_per_atom": 9.78, "magnetic_order": "ferrimagnetic", "kind_of_order_is_decided_in_this_method": true, "net_moment_μB_per_formula_unit": 1.0, "dimensions_of_bonding": 3, "is_polar": false, "nearest_neighbours_Å": {"V–O": 1.89, "Cu–O": 1.95}, "neighbours": {"Cu": "8 O (4 at 1.95 and 4 at 2.64 Å) [CuO₄ square; 4 more O at 3.13 Å]", "V": "6 O at 1.89 Å [VO₆ octahedron]", "O": "2 V at 1.89 Å and 2 Cu at 1.95 and 2.64 Å"}, "shortest_distances_of_other_pairs_Å": {"Cu–V": 3.11, "Cu–Cu": 3.59, "V–V": 3.59}, "lowest_mixture_of_other_formulas": [{"formula": "Cu3V2O8", "space_group": "P2_1/c", "share_of_atoms": 0.684, "formation_energy_eV_per_atom": -1.643, "structure_is_from": "the Materials Project"}, {"formula": "VO2", "space_group": "P2_1/c", "share_of_atoms": 0.316, "formation_energy_eV_per_atom": -2.465, "structure_is_from": "our own calculations"}], "energy_above_that_mixture_meV_per_atom": 67}, "notes_on_the_results": {"notes": ["Through its 8 O, Cu shares edges with 4 Cu and 8 V. Through its 6 O, V shares edges with 6 Cu, and corners with 6 V (V–O–V 144°).", "Occupations of the d shells' natural orbitals, out of 1 for each spin, with U = 3 eV on Cu and 1 eV on V: Cu, majority 1.00 × 2, 0.99 × 2, 0.97 and minority 1.00 × 2, 0.99, 0.98, 0.44; V, majority 0.42 × 2, 0.34 × 2, 0.33 and minority 0.33 × 2, 0.22, 0.21 × 2.", "The electrons with a U may settle in several states, and this is the lowest that a search found in this cell.", "Its electrons could fill whole bands, but these overlap the next by at least 0.76 eV.", "The crystal comes out as a metal with its U, which suits insulators: a U favours moments, and an order of charges or orbitals that would open a gap can be missed."]}, "run_times": {"relaxation_and_ground_state": ["The learned potential PET-OMat, first guess at the structure, which DFT may not use (19 atoms): 9 s on 4 vCPUs (Intel Xeon).", "r²SCAN+U single point, 7 runs (19 atoms): from 7 s (3×3×3 k-mesh, spin-polarised, light settings) to 19 s (6×6×6 k-mesh, spin-polarised, light settings) on 4 vCPUs (AMD EPYC), summing to 84 s.", "r²SCAN+U single point, 8 runs (spin-polarised): from 11 s (19 atoms, 6×6×6 k-mesh, light settings) to 44 s (38 atoms, 108 k-points, light settings) on 16 vCPUs (AMD EPYC), summing to 3.8 min.", "r²SCAN+U search for the lowest filling of the orbitals, 2 runs (19 atoms, 3×3×3 k-mesh, spin-polarised, light settings): 9 s to 3.6 min each on 4 vCPUs (AMD EPYC).", "r²SCAN+U relaxation, 2 runs (19 atoms, 6×6×6 k-mesh, spin-polarised, 5 steps): 16 to 23 s each on 16 vCPUs (AMD EPYC).", "r²SCAN+U single point, 5 runs (19 atoms, 6×6×6 k-mesh, spin-polarised, light settings): 25 s to 2.9 min each on 16 vCPUs (AMD EPYC), summing to 8.1 min.", "r²SCAN+U single point with band energies, 3 runs (19 atoms, 8×8×8 k-mesh, spin-polarised): from 12 s (bands at 16 k-points) to 17 s (bands at 19 k-points) on 16 vCPUs (AMD EPYC), summing to 43 s.", "Together these used 3.9 vCPU-hours."]}}